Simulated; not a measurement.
{"formula": "MgSn(BO3)2", "space_group": "R-3", "property": "electric field gradients and quadrupole couplings", "method": {"name": "r²SCAN", "program": "dft", "known_error": "In our tests on 74 crystals, 83 quadrupole couplings of various elements lay typically 10% from the measured ones, and within 25% four times in five, though small ones can be far off."}, "notes": ["The gradients are for atoms at rest. Vzz is the tensor's principal value of largest size. A coupling is the size of eQVzz/h, for the isotope's tabulated quadrupole moment Q (Stone, IAEA, INDC(NDS)-0833, 2021).", "Spin–orbit coupling is left out, which can move the gradients at and beside Sn. In our tests it moved some heavy elements' by next to nothing, and Bi's in Bi₂Se₃ by over half.", "The remaining notes are on the crystal's structure and ground state.", "The gap in r²SCAN is typically 20 to 30% too narrow, by our tests."], "values": {"sites": {"Mg": {"Vzz_1e21_V_per_m2": -0.62, "asymmetry": 0.0, "isotope": "25Mg", "quadrupole_coupling_size_MHz": 2.99, "highest_NQR_line_MHz": 0.898}, "Sn": {"Vzz_1e21_V_per_m2": -2.57, "asymmetry": 0.0}, "B": {"Vzz_1e21_V_per_m2": 2.81, "asymmetry": 0.0, "Vzz_axis": "along c", "isotope": "11B", "quadrupole_coupling_size_MHz": 2.76, "highest_NQR_line_MHz": 1.38}, "O": {"Vzz_1e21_V_per_m2": -8.17, "asymmetry": 0.76, "isotope": "17O", "quadrupole_coupling_size_MHz": 5.06, "highest_NQR_line_MHz": 1.39}}}, "structure": {"cell": {"a": 4.715, "c": 14.935}, "sites": [["Mg", "3a", 0, 0, 0], ["Sn", "3b", 0, 0, 0.5], ["B", "6c", 0, 0, 0.248], ["O", "18f", 0.0023, 0.2931, 0.2485]], "relaxed_in": "r²SCAN", "starting_structure": "a calculated one from the Materials Project"}, "ground_state": {"method": "r²SCAN", "program": "dft", "energy_above_hull_meV_per_atom": 0, "magnetic_order": "none"}, "notes_on_the_results": {"notes": ["By Löwdin's projections, B's p orbital along the axis of Vzz holds 0.51 electrons, and the two across it 0.64 each on average. These counts move charge from anions to cations, so they compare only between sites with like neighbours, and to about 0.03 electron. So small an imbalance says little about the gradient."]}, "run_times": {"this_property": ["r²SCAN single point with electric field gradients (10 atoms, 448 k-points): 4 s on 4 vCPUs (AMD EPYC).", "r²SCAN single point (10 atoms, 448 k-points): 13 s on 4 vCPUs (Intel Xeon).", "Together these used 68 vCPU-seconds."]}}